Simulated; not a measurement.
{"formula": "LaNiO3", "space_group": "Pnma", "property": "magnetic ground state among collinear orders", "method": {"name": "r²SCAN", "program": "dft", "known_error": "On oxides and halides that come out as metals without a U in our tests, it told rightly whether a magnet has a net moment or is an antiferromagnet in 25 of 44, and gave moments to 32 of 38 that have no magnetic order. Its competing phases and elements may have used any of our builds. Put on one zero, their energies agreed within 0.13 meV per atom in nine of ten, but about one magnetic run in fifty ended in another state."}, "notes": ["The moments are spins alone, and a site's is that within a sphere whose radius is about 0.4 of its atom's shortest bond.", "The polarisation is averaged over about 0.1 eV.", "Without a U, r²SCAN can turn an insulating oxide or halide with moments into a metal.", "r²SCAN can give a metal moments that are too large, or that the real one lacks, and can choose the wrong order."], "caution": "Some of these results are doubtful; see the notes after them.", "values": {"magnetic_order": "ferromagnetic", "kind_of_order_is_decided_in_this_method": true, "net_moment_μB_per_formula_unit": 1.0, "magnetisation_T": 0.21, "site_moments_μB": {"Ni": 0.98}, "spin_polarisation_at_fermi_level_percent": 100, "whole_band_gap_of_the_insulating_spin_eV": 1.22, "list_of_orders": [{"order": "parallel spins", "energy_meV_per_magnetic_atom": 0}, {"order": "spins opposed in half of the Ni–Ni pairs at 3.82 Å, none at 3.84 Å and none at 5.39 Å", "energy_meV_per_magnetic_atom": 14.6}, {"order": "spins opposed in none of the Ni–Ni pairs at 3.82 Å, 1/4 at 3.84 Å and half at 5.39 Å", "energy_meV_per_magnetic_atom": 14.8}, {"order": "spins opposed in none of the Ni–Ni pairs at 3.82 Å, half at 3.84 Å and none at 5.39 Å", "energy_meV_per_magnetic_atom": 36}]}, "structure": {"cell": {"a": 5.393, "b": 7.643, "c": 5.472}, "sites": [["La", "4c", 0.0124, 0.25, 0.4969], ["Ni", "4a", 0, 0, 0], ["O", "4c", 0.4975, 0.25, 0.5606], ["O", "8d", 0.2353, 0.5328, 0.7356]], "relaxed_in": "r²SCAN", "starting_structure": "a calculated one from the Alexandria database"}, "ground_state": {"method": "r²SCAN", "program": "dft", "energy_above_hull_meV_per_atom": 0}, "notes_on_the_results": {"notes": ["By their coarse meshes of k-points, the list's energies can be several meV off.", "The pairs that O bridges at over 140° are Ni–O–Ni at 3.82 Å (160°) and 3.84 Å (164°).", "This is the lowest state found from 18 collinear starts. The list's distances and energies, per Ni, are from rougher runs with fewer k-points, on the structure relaxed from parallel spins. With the two compared states relaxed and with the full k-points, the best other state (spins opposed in none of the pairs at 3.82 Å, 1/4 at 3.84 Å and half at 5.39 Å) lies 11.7 meV per Ni higher. The best other state turns over less often than the simplest orders do, as with two layers up and two down, or unevenly, as with one spin in four. Against parallel spins, the lowest of the simplest lies at +65 meV per Ni with the full k-points. The list leaves out further states, from +39 up.", "It is a half-metal, with its gap in the minority spin."]}}